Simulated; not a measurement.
{"material": "amorphous Si₀.₇Zn₀.₃O₁.₇ on monolayer WS₂", "family": "amorphous insulators on monolayer channels", "design": {"channel": "WS2", "host": "Si", "guest": "Zn", "share": 0.3, "nitrogen": 0}, "what": "one cell of amorphous Si₀.₇Zn₀.₃O₁.₇", "formula": "Zn13O75Si31", "method": "Quenched from the melt with the learned potential PET-MAD, which also gave the vibrations, and relaxed with its cell in r²SCAN (our DFT code). The gap with vibrations is from one snapshot, so its difference from the gap at rest is noisy. A gap is at Γ. It passes over one filled level for every 20 anions, and up to as many empty ones that are spread over fewer than ten atoms. The optical permittivity is from r²SCAN in VASP.", "check_against_measurements": {"summary": "This method failed its check, against 20 barriers for holes by photoemission on MoS₂ and WS₂ of one or more layers. A change of insulator was 1.31 eV off (root mean square), where 0.5 was allowed and predicting no change gives 1.28. The values were 1.0 eV off, and the worst, one each of TiO₂ and ZnO, 2.5 eV. Three changes of channel on silica were 0.95 eV off, against 0.57. Six conduction edges by internal photoemission were from 0.4 eV too low to 1.4 eV too high. These figures are from before hydrogen was tethered to the anions in the melt. The channel's gap, which the barrier for electrons subtracts, is unchecked, as are the density, the permittivity and the bonds.", "properties": {}}, "caveats": ["By our own rule, a cell is partly crystallised if its cations' strongest Bragg peak is over half a perfect crystal's. Glassy ones have 0.15 to 0.4 of it, and some lie between.", "The hybrid's gaps of these glasses can miss those of real films by about 2 eV either way. Silica's is 9.9 eV against a measured 8.9 (Afanas'ev and Stesmans, 2000)."], "quench_ps": 14.4, "partly_crystallised": false, "density_g_cm3": 2.76, "optical_permittivity_zz": 2.317, "gap_ev": {"r2scan": 3.859, "hse06": 5.077, "dielectric_dependent_pbe0": 7.698, "dielectric_dependent_pbe0_with_vibrations": 7.385}, "cations": {"Si": {"anions_around": 4.0, "median_bond_angstrom": 1.622}, "Zn": {"anions_around": 3.692, "median_bond_angstrom": 1.954}}, "largest_force_left_ev_angstrom": 0.052, "structure_from_learned_potential": {"lattice_angstrom": [[12.049, 0.0, 0.0], [0.0, 12.049, 0.0], [0.0, 0.0, 12.049]], "sites_fractional": [["O", 0.493, 0.0489, 0.4822], ["Si", 0.9967, 0.2643, 0.3214], ["Zn", 0.8281, 0.9133, 0.5143], ["Si", 0.0196, 0.2374, 0.7027], ["Zn", 0.8919, 0.1418, 0.5016], ["O", 0.04, 0.6387, 0.0322], ["O", 0.0103, 0.5614, 0.2319], ["O", 0.8134, 0.8681, 0.9372], ["O", 0.3091, 0.1654, 0.4392], ["Si", 0.6604, 0.7836, 0.6362], ["O", 0.4862, 0.1718, 0.302], ["Si", 0.8035, 0.7803, 0.1844], ["O", 0.9889, 0.3932, 0.3853], ["O", 0.3832, 0.4086, 0.2167], ["Zn", 0.1884, 0.8753, 0.0438], ["Si", 0.5435, 0.5541, 0.6894], ["O", 0.8743, 0.0697, 0.0204], ["Si", 0.8266, 0.3472, 0.7793], ["O", 0.3356, 0.3655, 0.6329], ["Si", 0.0506, 0.0177, 0.6347], ["O", 0.131, 0.3076, 0.6804], ["O", 0.8455, 0.6758, 0.1141], ["O", 0.19, 0.8293, 0.4922], ["O", 0.706, 0.6698, 0.9247], ["O", 0.7103, 0.0107, 0.4467], ["O", 0.4753, 0.732, 0.2199], ["Zn", 0.3908, 0.2571, 0.1989], ["O", 0.0835, 0.8946, 0.6735], ["Zn", 0.1962, 0.5999, 0.0669], ["O", 0.2936, 0.1713, 0.726], ["O", 0.1851, 0.438, 0.3008], ["O", 0.4244, 0.5793, 0.7466], ["Si", 0.3996, 0.6271, 0.8699], ["O", 0.8356, 0.4322, 0.8874], ["O", 0.0843, 0.829, 0.2953], ["O", 0.0906, 0.5092, 0.8238], ["O", 0.1009, 0.202, 0.3807], ["O", 0.3056, 0.821, 0.3116], ["Si", 0.5845, 0.7594, 0.2929], ["Zn", 0.6166, 0.1764, 0.8393], ["O", 0.8861, 0.472, 0.0871], ["O", 0.2621, 0.7744, 0.6927], ["Zn", 0.942, 0.5441, 0.7962], ["Si", 0.006, 0.6538, 0.5099], ["Si", 0.9477, 0.5871, 0.1142], ["O", 0.1704, 0.4426, 0.025], ["Si", 0.784, 0.7601, 0.862], ["Si", 0.3563, 0.0898, 0.8158], ["Zn", 0.5676, 0.1084, 0.1633], ["O", 0.6592, 0.1231, 0.9817], ["O", 0.316, 0.6047, 0.2932], ["O", 0.0896, 0.5861, 0.4291], ["O", 0.2771, 0.9815, 0.1041], ["Si", 0.428, 0.3864, 0.5388], ["O", 0.5006, 0.5922, 0.9523], ["O", 0.1362, 0.0666, 0.5439], ["Si", 0.7947, 0.4089, 0.014], ["Si", 0.1875, 0.1117, 0.4281], ["O", 0.8932, 0.5795, 0.5088], ["O", 0.9489, 0.2596, 0.5875], ["O", 0.292, 0.1196, 0.931], ["O", 0.9027, 0.6999, 0.8304], ["Si", 0.7669, 0.1474, 0.0526], ["Si", 0.9625, 0.8369, 0.3501], ["O", 0.1967, 0.0032, 0.351], ["Si", 0.3102, 0.1025, 0.0632], ["Si", 0.2597, 0.2997, 0.7201], ["O", 0.5941, 0.6669, 0.6348], ["O", 0.078, 0.6811, 0.6205], ["O", 0.3661, 0.4476, 0.4363], ["O", 0.0486, 0.109, 0.7319], ["O", 0.863, 0.7557, 0.3049], ["O", 0.6361, 0.6574, 0.36], ["Zn", 0.7649, 0.6541, 0.4417], ["O", 0.6734, 0.798, 0.1964], ["Si", 0.1961, 0.8709, 0.364], ["Si", 0.2903, 0.8322, 0.8124], ["O", 0.8564, 0.8975, 0.1465], ["O", 0.4849, 0.2712, 0.4993], ["O", 0.9132, 0.9585, 0.368], ["O", 0.7185, 0.2744, 0.7705], ["O", 0.625, 0.5161, 0.7917], ["Si", 0.1939, 0.4665, 0.8922], ["O", 0.485, 0.109, 0.8056], ["Si", 0.6277, 0.5602, 0.9211], ["Si", 0.0684, 0.4948, 0.3329], ["O", 0.2684, 0.727, 0.1188], ["Si", 0.3201, 0.472, 0.3121], ["O", 0.2637, 0.3648, 0.8385], ["Si", 0.5875, 0.955, 0.4714], ["O", 0.7639, 0.7746, 0.5503], ["O", 0.3226, 0.9595, 0.7912], ["O", 0.5605, 0.8688, 0.3707], ["O", 0.7128, 0.807, 0.7576], ["Si", 0.1553, 0.7945, 0.6171], ["O", 0.9228, 0.0154, 0.5888], ["O", 0.3932, 0.761, 0.8642], ["Si", 0.896, 0.9363, 0.0215], ["O", 0.7962, 0.2801, 0.0477], ["O", 0.9744, 0.78, 0.4725], ["O", 0.9405, 0.2758, 0.8022], ["O", 0.526, 0.4635, 0.5927], ["Zn", 0.7995, 0.0569, 0.3058], ["O", 0.2821, 0.5738, 0.9112], ["O", 0.8582, 0.4444, 0.6878], ["Si", 0.3426, 0.7206, 0.2313], ["O", 0.7244, 0.1127, 0.1802], ["O", 0.1857, 0.8101, 0.8945], ["Si", 0.4452, 0.1629, 0.4289], ["O", 0.5887, 0.8882, 0.5905], ["O", 0.247, 0.2013, 0.1335], ["O", 0.8831, 0.1983, 0.3568], ["Zn", 0.0339, 0.7556, 0.9112], ["O", 0.6724, 0.4682, 0.0105], ["Zn", 0.9194, 0.4159, 0.5434], ["Zn", 0.1432, 0.3155, 0.1158], ["O", 0.4392, 0.1378, 0.0885], ["O", 0.0122, 0.289, 0.1946], ["O", 0.0204, 0.894, 0.0027]]}, "structure_after_r2scan": {"lattice_angstrom": [[11.934, -0.245, -0.201], [-0.245, 11.815, 0.416], [-0.201, 0.416, 12.483]], "sites_fractional": [["O", 0.5009, 0.052, 0.4743], ["Si", 0.9975, 0.265, 0.3314], ["Zn", 0.8435, 0.9041, 0.5008], ["Si", 0.0009, 0.2295, 0.6965], ["Zn", 0.8438, 0.1429, 0.5052], ["O", 0.037, 0.6441, 0.0385], ["O", 0.0069, 0.5581, 0.2324], ["O", 0.8207, 0.8695, 0.9263], ["O", 0.3167, 0.1699, 0.4265], ["Si", 0.6668, 0.7819, 0.6302], ["O", 0.5023, 0.2008, 0.3125], ["Si", 0.8046, 0.7611, 0.1792], ["O", 0.9888, 0.3907, 0.389], ["O", 0.3792, 0.4198, 0.2297], ["Zn", 0.1935, 0.8777, 0.0438], ["Si", 0.5395, 0.55, 0.6976], ["O", 0.8735, 0.0622, 0.024], ["Si", 0.8282, 0.3467, 0.7809], ["O", 0.3249, 0.3571, 0.6351], ["Si", 0.0553, 0.0172, 0.6223], ["O", 0.1111, 0.3114, 0.6732], ["O", 0.8319, 0.652, 0.1168], ["O", 0.1916, 0.8214, 0.4972], ["O", 0.7148, 0.6678, 0.9136], ["O", 0.7246, 0.0317, 0.456], ["O", 0.4714, 0.7655, 0.2222], ["Zn", 0.3917, 0.2718, 0.1984], ["O", 0.0764, 0.8871, 0.6637], ["Zn", 0.1971, 0.6021, 0.0631], ["O", 0.2618, 0.1728, 0.7487], ["O", 0.1857, 0.4487, 0.3114], ["O", 0.4233, 0.5772, 0.7527], ["Si", 0.4066, 0.6258, 0.8696], ["O", 0.8444, 0.4235, 0.8864], ["O", 0.0839, 0.8261, 0.2977], ["O", 0.0911, 0.5338, 0.8304], ["O", 0.1008, 0.2032, 0.3957], ["O", 0.3016, 0.8284, 0.3179], ["Si", 0.5876, 0.7776, 0.2905], ["Zn", 0.6138, 0.1745, 0.8336], ["O", 0.8965, 0.4575, 0.0819], ["O", 0.2525, 0.7728, 0.7043], ["Zn", 0.9442, 0.5565, 0.7842], ["Si", 0.0021, 0.6489, 0.5047], ["Si", 0.9455, 0.5792, 0.1149], ["O", 0.1653, 0.4411, 0.0219], ["Si", 0.7916, 0.7653, 0.8512], ["Si", 0.3505, 0.0952, 0.8203], ["Zn", 0.569, 0.1157, 0.2014], ["O", 0.659, 0.1037, 0.9656], ["O", 0.3321, 0.6145, 0.3094], ["O", 0.085, 0.5905, 0.4271], ["O", 0.2776, 0.9833, 0.1156], ["Si", 0.4231, 0.3812, 0.55], ["O", 0.5099, 0.5873, 0.9494], ["O", 0.1631, 0.0679, 0.5568], ["Si", 0.802, 0.398, 0.0084], ["Si", 0.1923, 0.113, 0.4353], ["O", 0.8861, 0.5713, 0.501], ["O", 0.9178, 0.2542, 0.5892], ["O", 0.3169, 0.1148, 0.9417], ["O", 0.9095, 0.7094, 0.8227], ["Si", 0.7596, 0.1302, 0.0447], ["Si", 0.958, 0.8272, 0.3384], ["O", 0.1864, 0.005, 0.3633], ["Si", 0.3197, 0.1066, 0.0712], ["Si", 0.2392, 0.304, 0.7235], ["O", 0.5934, 0.6651, 0.6394], ["O", 0.0701, 0.6711, 0.6166], ["O", 0.3674, 0.4433, 0.4438], ["O", 0.0327, 0.0982, 0.7176], ["O", 0.8649, 0.7328, 0.2982], ["O", 0.6217, 0.6726, 0.3702], ["Zn", 0.7563, 0.6529, 0.4424], ["O", 0.6784, 0.7934, 0.1939], ["Si", 0.1933, 0.8696, 0.3711], ["Si", 0.2902, 0.83, 0.8169], ["O", 0.8745, 0.8715, 0.1329], ["O", 0.4859, 0.2704, 0.5149], ["O", 0.899, 0.9439, 0.3464], ["O", 0.7135, 0.2797, 0.7647], ["O", 0.6243, 0.5088, 0.7967], ["Si", 0.19, 0.4724, 0.8941], ["O", 0.4734, 0.131, 0.7867], ["Si", 0.6344, 0.5546, 0.9177], ["Si", 0.0674, 0.4981, 0.3369], ["O", 0.2623, 0.7284, 0.1309], ["Si", 0.3225, 0.4783, 0.3228], ["O", 0.2454, 0.3733, 0.8321], ["Si", 0.6003, 0.966, 0.4645], ["O", 0.7685, 0.768, 0.5497], ["O", 0.3173, 0.9629, 0.7966], ["O", 0.5877, 0.8972, 0.3544], ["O", 0.7216, 0.8137, 0.7452], ["Si", 0.1506, 0.789, 0.6188], ["O", 0.9401, 0.0178, 0.5515], ["O", 0.4015, 0.7623, 0.8591], ["Si", 0.9039, 0.9308, 0.0142], ["O", 0.7934, 0.2658, 0.0438], ["O", 0.9699, 0.7777, 0.4643], ["O", 0.9345, 0.2624, 0.7986], ["O", 0.5192, 0.4603, 0.6076], ["Zn", 0.8156, 0.0671, 0.2909], ["O", 0.2901, 0.5723, 0.9179], ["O", 0.8656, 0.4492, 0.6911], ["Si", 0.3402, 0.7339, 0.2399], ["O", 0.7195, 0.0941, 0.1708], ["O", 0.1951, 0.8021, 0.9057], ["Si", 0.4534, 0.1738, 0.4311], ["O", 0.5944, 0.884, 0.5744], ["O", 0.2526, 0.2093, 0.1208], ["O", 0.8788, 0.1985, 0.3588], ["Zn", 0.0372, 0.7588, 0.9115], ["O", 0.6815, 0.4589, 0.0053], ["Zn", 0.9082, 0.413, 0.547], ["Zn", 0.1356, 0.3102, 0.1171], ["O", 0.4466, 0.1478, 0.1123], ["O", 0.0169, 0.2859, 0.2076], ["O", 0.0305, 0.9024, 0.9908]]}, "run_times": ["r²SCAN and HSE06 on the channel in our DFT code, 2 runs (3 to 12 atoms): 22 to 28 s each on 16 vCPUs (AMD EPYC, Intel Xeon).", "melt, quench and vibrations of the glass with PET-MAD, 6 runs (119 atoms): 2,493 to 3,565 s each on 4 vCPUs (AMD EPYC).", "r²SCAN relaxation of the glass in our DFT code, 6 runs (119 atoms): 314 to 859 s each on 16 vCPUs (AMD EPYC).", "levels of the glass in our DFT code, once with HSE06 and twice with dielectric-dependent PBE0, 6 runs (119 atoms): 268 to 503 s each on 16 vCPUs (AMD EPYC, Intel Xeon).", "melt and quench of the film with PET-MAD, 16 runs (147 atoms): 1,758 to 3,210 s each on 4 vCPUs (AMD EPYC).", "relaxation of the sheet on the film with PET-MAD and D3, 16 runs (183 atoms): 460 to 771 s each on 4 vCPUs (AMD EPYC).", "r²SCAN+rVV10 relaxation of the stack in our DFT code, 16 runs (183 atoms): 66 to 204 s each on 16 vCPUs (AMD EPYC, Intel Xeon)."]}